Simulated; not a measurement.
{"formula": "TlNdTe2", "space_group": "R-3m", "property": "electric field gradients and quadrupole couplings", "method": {"name": "r²SCAN+rVV10", "program": "our DFT code", "known_error": "In our tests on 74 crystals, 83 quadrupole couplings of various elements lay typically 10% from the measured ones, and within 25% four times in five, though small ones can be far off."}, "notes": ["The gradients are for atoms at rest. Vzz is the tensor's principal value of largest size.", "Spin–orbit coupling is left out, which can move the gradients at and beside Tl and Te. In our tests it moved some heavy elements' by next to nothing, and Bi's in Bi₂Se₃ by over half.", "We haven't compared a gradient at Tl with measurement, so the known error doesn't cover it.", "The remaining notes are on the crystal's structure and ground state.", "Nd is calculated as trivalent, with its 4f electrons held in the core, so their moment and levels are left out. Its PAW file is pslibrary's, regenerated with an added f projector that was set by agreement with VASP.", "Without spin–orbit coupling, a narrow gap in r²SCAN+rVV10 of a compound of Sb, Te, Hg or Tl can be too wide as well as too narrow.", "With spin–orbit coupling a gap in r²SCAN+rVV10 is usually too narrow, so it needn't be nearer the real one than the gap without.", "The ground state's values with spin–orbit coupling are our DFT code's without it, plus the changes that VASP finds in r²SCAN, since our DFT code can't add it with our PAW files that hold 4f electrons in the core."], "caution": "The crystal's structure or ground state is in some doubt; see the notes after the results.", "structure": {"cell": {"a": 4.529, "c": 24.226}, "sites": [["Tl", "3a", 0, 0, 0], ["Nd", "3b", 0, 0, 0.5], ["Te", "6c", 0, 0, 0.2412]], "relaxed_in": "r²SCAN+rVV10", "starting_structure": "a calculated one from the Materials Project"}, "values": {"sites": {"Tl": {"Vzz_1e21_V_per_m2": -2.22, "asymmetry": 0.0}, "Nd": {"Vzz_1e21_V_per_m2": null}, "Te": {"Vzz_1e21_V_per_m2": 3.01, "asymmetry": 0.0, "Vzz_axis": "along c"}}}, "ground_state": {"method": "r²SCAN+rVV10", "program": "our DFT code", "energy_above_hull_meV_per_atom": 0, "magnetic_order_without_4f_moments": "none"}, "notes_on_the_results": {"notes": ["In 10²¹ V/m², Vzz comes out as −0.44 (asymmetry 0.00) at Nd. That isn't given as a value, since the 4f electrons are frozen as a round shell, which leaves out their own gradient.", "By Löwdin's projections, Te's p orbital along the axis of Vzz holds 1.50 electrons, and the two across it 1.54 each on average. These counts move charge from anions to cations, so they compare only between sites with like neighbours, and to about 0.03 electron. In our tests an imbalance of under 0.2 electron followed the gradient poorly.", "The remaining notes are on the crystal's structure and ground state.", "The ground state's band edges weren't searched for again with spin–orbit coupling, so its gap with that may be too wide."]}, "run_times": {"this_property": ["Our DFT code, r²SCAN+rVV10 single point with electric field gradients (4 atoms, 256 k-points): 11 s on 4 vCPUs (Intel Xeon).", "Our DFT code, r²SCAN+rVV10 single point (4 atoms, 256 k-points): 12 s on 4 vCPUs (Intel Xeon).", "Together these used 92 vCPU-seconds."]}}